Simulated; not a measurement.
{"material": "HfO2 with Tm on 6.25% of the cation sites and compensating vacancies on 1.56% of the O sites, stress-free", "wanted": "its permittivity, stiffness and piezoelectric constants", "series": ["HfO2 with 2 X on cation sites and 1 anion vacancy, in a cell of 32 formula units, stress-free: the element X changes", "Fluorite oxides with 2 Tm on cation sites and 1 anion vacancy, in a cell of 32 formula units, stress-free: the host changes", "HfO2 with 2n Tm on cation sites and n anion vacancies, in a cell of 32 formula units, stress-free: the number n changes"], "method": "Plane-wave PAW DFT in our DFT code, at 0 K, in a neutral periodic cell of 32 formula units, Hf30Tm2O63, with a smooth cutoff centred at 570 eV (510 in HSE06). Structures were searched with the learned potential PET-MAD, and relaxed on the forces of r²SCAN+rVV10. The cations are in one fixed quasi-random arrangement. Vacancies and guest anions are on the lowest sites that a search of each stress-free phase found. The search for the tetragonal phase leans against forms in which Hf and Zr lose their eighth bond, so such a form can lie lower. The cell's edges are relaxed and its angles held, but for the monoclinic one. The 4f shell of Tm is held in the core. Values in r²SCAN, PBEsol, LDA and HSE06 are each relaxed again in that functional, on its own lattice. Gaps are between the last filled and the first empty level on four k-points that include Γ, after a search for lower electronic states. Optical permittivities and Born charges are by perturbation theory, on k-points that our DFT code refines. The ions' harmonic response, the stiffness and the Berry phases are by finite differences on the k-point (¼, ¼, ¼), and in HSE06 on those four points.", "definitions": "Permittivities are relative and at fixed strain, stiffnesses are at fixed field, and piezoelectric constants are the proper ones. All are those of one domain, with no part from moving walls, hopping defects or a change of phase. Axes 1, 2 and 3 are x, y and z, which lie along or near each cell's a, b and c. In the polar phase a is the long axis, and c points along the polarisation as counted from the fluorite structure. The tetragonal phase has a cell like the fluorite's, and its fourfold axis is that of its largest shift, which is usually a. d33f is along c, with the plane across it clamped. A mean is a third of the trace. The effective polar frequency is that at which one vibration with all the Born charges' strength would give the ions' part of the permittivity. The shifts are means along axis 3, for a field or a strain along it, and linearity is tested only there. Coordinations are Hoppe's effective ones.", "known_errors": ["Mean errors of r²SCAN+rVV10 against measurements at room temperature, with marks that were set beforehand: monoclinic and polar fluorites' static permittivity, 17% on 4 values (mark 25%); bulk yttria-stabilised zirconia's static permittivity, 21% on 4 values (mark 20%) and 44% on 1 change with doping, which misses; doped tetragonal and cubic films' static permittivity, 41% on 6 values (mark 25%), which misses; yttria-stabilised zirconia's optical permittivity, 9% on 1 value (mark 10%).", "For HfO2 and its alloys alone, the sizes were off by these amounts: static permittivity −31 to +145% (8 values).", "For ZrO2 and its alloys alone, the sizes were off by these amounts: static permittivity −11 to +27% (6 values); optical permittivity +9% (1 value).", "Laboratories differ by up to about half on these permittivities. Stiffnesses, piezoelectric constants, strained films and uncompensated vacancies weren't checked against measurements.", "Against denser k-meshes, in one or two doped cells, the semilocal permittivities, stiffnesses and e33 moved by 0.2% at most, and the shears' e by under 2%, but the one k-point splits tetragonal HfO2's two equal principal values by up to 6%.", "In 16 polar cells VASP, along our DFT code's patterns of shifts, differed on average by 2.9% in the ions' part of ε33, 3.7% in e33 and 0.6% in C33.", "In 3 doped hafnias, the standard deviation between two or three quasi-random arrangements was 0 to 2% in the monoclinic phase's mean static permittivity, 1 to 5% in the polar one's, 18 to 39% in the tetragonal one's and 7 to 43% in e33.", "In 5 doped zirconias, the standard deviation between two or three quasi-random arrangements was 0 to 1% in the monoclinic phase's mean static permittivity, 1 to 10% in the polar one's, 2 to 7% in the tetragonal one's and 3 to 32% in e33."], "doubts": ["Some of these results are doubtful; see the notes after them."], "phases": {"polar orthorhombic (Pca2₁)": {"mean_static_permittivity": {"r²SCAN+rVV10": 20.8, "r²SCAN": 21.5, "PBEsol": 22.2, "LDA": 21.0, "HSE06": 20.8}, "static_permittivity_11_22_33": {"r²SCAN+rVV10": [18.5, 22.2, 21.8], "r²SCAN": [19.0, 23.0, 22.5], "PBEsol": [19.7, 24.0, 22.8], "LDA": [18.8, 22.8, 21.5], "HSE06": [18.3, 22.0, 22.0]}, "mean_optical_permittivity": {"r²SCAN+rVV10": 4.67, "r²SCAN": 4.65, "PBEsol": 5.07, "LDA": 5.09, "HSE06": 4.36}, "e33_C_per_m2": {"r²SCAN+rVV10": -1.31, "r²SCAN": -1.18, "PBEsol": -1.24, "LDA": -1.37, "HSE06": -1.18}, "e31_C_per_m2": {"r²SCAN+rVV10": -1.32, "r²SCAN": -1.58, "PBEsol": -1.3, "LDA": -1.02, "HSE06": -1.6}, "e32_C_per_m2": {"r²SCAN+rVV10": -1.37, "r²SCAN": -1.37, "PBEsol": -1.32, "LDA": -1.29, "HSE06": -1.32}, "e15_C_per_m2": {"r²SCAN+rVV10": -0.18, "r²SCAN": -0.24, "PBEsol": -0.18, "LDA": -0.11, "HSE06": -0.26}, "e24_C_per_m2": {"r²SCAN+rVV10": 0.61, "r²SCAN": 0.6, "PBEsol": 0.65, "LDA": 0.69, "HSE06": 0.51}, "d33_pm_per_V": {"r²SCAN+rVV10": -2.1, "r²SCAN": -1.5, "PBEsol": -2.0, "LDA": -2.5, "HSE06": -1.5}, "d31_pm_per_V": {"r²SCAN+rVV10": -2.0, "r²SCAN": -3.1, "PBEsol": -2.1, "LDA": -0.8, "HSE06": -3.4}, "d32_pm_per_V": {"r²SCAN+rVV10": -2.0, "r²SCAN": -1.8, "PBEsol": -2.0, "LDA": -2.0, "HSE06": -1.6}, "d15_pm_per_V": {"r²SCAN+rVV10": -2.1, "r²SCAN": -3.0, "PBEsol": -2.2, "LDA": -1.2, "HSE06": -3.2}, "d24_pm_per_V": {"r²SCAN+rVV10": 6.6, "r²SCAN": 6.6, "PBEsol": 7.6, "LDA": 7.6, "HSE06": 5.6}, "d33f_pm_per_V": {"r²SCAN+rVV10": -3.33, "r²SCAN": -2.99, "PBEsol": -3.28, "LDA": -3.49, "HSE06": -2.93}, "C11_C22_C33_GPa": {"r²SCAN+rVV10": [392, 400, 395], "r²SCAN": [370, 398, 397], "PBEsol": [374, 382, 379], "LDA": [410, 401, 394], "HSE06": [362, 404, 403]}, "C23_C13_C12_GPa": {"r²SCAN+rVV10": [131, 120, 155], "r²SCAN": [130, 111, 145], "PBEsol": [129, 118, 150], "LDA": [138, 135, 169], "HSE06": [130, 107, 141]}, "C44_C55_C66_GPa": {"r²SCAN+rVV10": [92, 88, 126], "r²SCAN": [90, 82, 122], "PBEsol": [85, 82, 119], "LDA": [90, 90, 128], "HSE06": [92, 80, 121]}, "Hill_bulk_and_shear_moduli_GPa": {"r²SCAN+rVV10": [222, 111], "r²SCAN": [215, 109], "PBEsol": [214, 104], "LDA": [232, 111], "HSE06": [213, 109]}, "gap_eV": {"r²SCAN+rVV10": 3.81, "r²SCAN": 3.9, "PBEsol": 3.42, "LDA": 3.37, "HSE06": 5.02}, "lattice_constants_A": {"r²SCAN+rVV10": [5.242, 5.031, 5.07], "r²SCAN": [5.257, 5.044, 5.085], "PBEsol": [5.239, 5.031, 5.068], "LDA": [5.191, 4.99, 5.023], "HSE06": [5.256, 5.048, 5.088]}, "what_explains_them_in_r²SCAN+rVV10": {"volume_per_cation_site_A3": 33.42, "density_g_per_cm3": 10.404, "by_element": {"Tm": {"coordination": 6.3, "bond_A": 2.235, "bader_charge_e": 2.2, "mean_born_charge_e": 3.89, "shift_against_O_pm_per_MV_per_cm": 0.89, "shift_against_O_pm_per_percent_of_strain": -1.57}, "Hf": {"coordination": 6.7, "bond_A": 2.129, "bader_charge_e": 2.73, "mean_born_charge_e": 5.17, "shift_against_O_pm_per_MV_per_cm": 0.7, "shift_against_O_pm_per_percent_of_strain": -0.96}, "O": {"coordination": 3.4, "bond_A": 2.132, "bader_charge_e": -1.37, "mean_born_charge_e": -2.59}}, "largest_shear_stress_that_the_held_shape_leaves_GPa": 0.6, "anions'_mean_polar_shift_A": 0.273, "vacancies'_and_guest_anions'_sites": [{"what": "anion vacancy", "bonded_sites": ["Hf", "Hf", "Tm"], "nearest_dopant_A": 2.0}], "effective_polar_frequency_per_cm": 306, "ions'_part_of_the_permittivity_33": {"linear": 17.2, "between fields of ±1 MV/cm": 17.2}, "with_the_ions_clamped": {"e33_C_per_m2": 0.58, "C33_GPa": 445}, "ions'_part_of_e33_C_per_m2": {"linear": -1.89, "between strains of ±0.5%": -1.9}}}, "tetragonal (P4₂/nmc)": {"mean_static_permittivity": {"r²SCAN+rVV10": 57.1, "r²SCAN": 38.7, "PBEsol": 59.1, "LDA": 42.4, "HSE06": 35.9}, "static_permittivity's_principal_values": {"r²SCAN+rVV10": [19.6, 73.3, 78.3], "r²SCAN": [20.3, 39.3, 56.6], "PBEsol": [21.0, 76.5, 79.8], "LDA": [21.2, 50.3, 55.6], "HSE06": [20.4, 37.8, 49.7]}, "mean_optical_permittivity": {"r²SCAN+rVV10": 4.72, "r²SCAN": 4.66, "PBEsol": 5.13, "LDA": 5.17, "HSE06": 4.39}, "Hill_bulk_and_shear_moduli_GPa": {"r²SCAN+rVV10": [205, 66]}, "gap_eV": {"r²SCAN+rVV10": 4.92, "r²SCAN": 4.95, "PBEsol": 4.36, "LDA": 4.27, "HSE06": 6.04}, "lattice_constants_A": {"r²SCAN+rVV10": [5.151, 5.062, 5.068], "r²SCAN": [5.184, 5.099, 5.078], "PBEsol": [5.142, 5.059, 5.067], "LDA": [5.081, 5.017, 5.025], "HSE06": [5.177, 5.099, 5.078]}, "share_of_Hf_and_Zr_with_eight_bonds_of_those_that_vacancies_allow": {"r²SCAN+rVV10": 0.99, "r²SCAN": 0.53, "PBEsol": 0.99, "LDA": 0.99, "HSE06": 0.53}, "what_explains_them_in_r²SCAN+rVV10": {"volume_per_cation_site_A3": 33.03, "density_g_per_cm3": 10.526, "by_element": {"Tm": {"coordination": 7.7, "bond_A": 2.298, "bader_charge_e": 2.23, "mean_born_charge_e": 3.95, "shift_against_O_pm_per_MV_per_cm": 3.61}, "Hf": {"coordination": 6.7, "bond_A": 2.142, "bader_charge_e": 2.74, "mean_born_charge_e": 5.25, "shift_against_O_pm_per_MV_per_cm": 3.66}, "O": {"coordination": 3.4, "bond_A": 2.15, "bader_charge_e": -1.37, "mean_born_charge_e": -2.63}}, "largest_shear_stress_that_the_held_shape_leaves_GPa": 0.6, "anions'_mean_tetragonal_shift_along_a_b_c_A": [0.22, 0.01, 0.05], "vacancies'_and_guest_anions'_sites": [{"what": "anion vacancy", "bonded_sites": ["Hf", "Hf", "Hf", "Hf"], "nearest_dopant_A": 4.0}], "effective_polar_frequency_per_cm": 171, "ions'_part_of_the_permittivity_33": {"linear": 73.5, "between fields of ±1 MV/cm": 90.8}}}, "monoclinic (P2₁/c)": {"mean_static_permittivity": {"r²SCAN+rVV10": 17.0, "r²SCAN": 17.4, "PBEsol": 18.0, "LDA": 17.2, "HSE06": 16.8}, "static_permittivity's_principal_values": {"r²SCAN+rVV10": [14.2, 17.8, 19.1], "r²SCAN": [14.6, 18.1, 19.5], "PBEsol": [15.0, 18.7, 20.3], "LDA": [14.2, 17.9, 19.4], "HSE06": [14.3, 17.3, 18.7]}, "mean_optical_permittivity": {"r²SCAN+rVV10": 4.52, "r²SCAN": 4.49, "PBEsol": 4.89, "LDA": 4.92, "HSE06": 4.21}, "Hill_bulk_and_shear_moduli_GPa": {"r²SCAN+rVV10": [190, 100]}, "gap_eV": {"r²SCAN+rVV10": 4.0, "r²SCAN": 4.07, "PBEsol": 3.58, "LDA": 3.52, "HSE06": 5.18}, "lattice_constants_A": {"r²SCAN+rVV10": [5.274, 5.109, 5.196], "r²SCAN": [5.305, 5.132, 5.197], "PBEsol": [5.283, 5.115, 5.19], "LDA": [5.228, 5.067, 5.153], "HSE06": [5.313, 5.145, 5.19]}, "what_explains_them_in_r²SCAN+rVV10": {"angles_deg": [90.0, 90.0, 99.2], "volume_per_cation_site_A3": 34.55, "density_g_per_cm3": 10.064, "by_element": {"Tm": {"coordination": 6.3, "bond_A": 2.218, "bader_charge_e": 2.19, "mean_born_charge_e": 3.83, "shift_against_O_pm_per_MV_per_cm": 0.45}, "Hf": {"coordination": 6.7, "bond_A": 2.125, "bader_charge_e": 2.72, "mean_born_charge_e": 5.11, "shift_against_O_pm_per_MV_per_cm": 0.5}, "O": {"coordination": 3.4, "bond_A": 2.13, "bader_charge_e": -1.36, "mean_born_charge_e": -2.55}}, "largest_shear_stress_that_the_held_shape_leaves_GPa": 0.4, "vacancies'_and_guest_anions'_sites": [{"what": "anion vacancy", "bonded_sites": ["Hf", "Hf", "Tm"], "nearest_dopant_A": 2.1}], "effective_polar_frequency_per_cm": 343, "ions'_part_of_the_permittivity_33": {"linear": 13.1, "between fields of ±1 MV/cm": 13.2}}}}, "changes": {"from": "HfO2, stress-free", "the polar phase's mean static permittivity": {"r²SCAN+rVV10": -0.1, "r²SCAN": -0.1, "PBEsol": -0.1, "LDA": -0.1, "HSE06": 0.0, "methods_agree_on_the_sign": "too close to tell"}, "the polar phase's e33, in C/m²": {"r²SCAN+rVV10": 0.09, "r²SCAN": 0.09, "PBEsol": 0.1, "LDA": 0.1, "HSE06": 0.12, "methods_agree_on_the_sign": "yes"}, "the polar phase's d33 with its plane clamped, in pm/V": {"r²SCAN+rVV10": 0.09, "r²SCAN": 0.11, "PBEsol": 0.14, "LDA": 0.15, "HSE06": 0.18, "methods_agree_on_the_sign": "yes"}, "the tetragonal phase's mean static permittivity": {"r²SCAN+rVV10": -22.5, "r²SCAN": -83.4, "PBEsol": -26.3, "LDA": -13.8, "HSE06": -45.4, "methods_agree_on_the_sign": "yes"}, "the monoclinic phase's mean static permittivity": {"r²SCAN+rVV10": -0.3, "r²SCAN": -0.2, "PBEsol": -0.2, "LDA": -0.3, "HSE06": -0.2, "methods_agree_on_the_sign": "too close to tell"}}, "r²SCAN+rVV10_structure_of_the_polar_phase": {"cell_A": [[10.484, 0.0, 0.0], [0.0, 10.061, 0.0], [0.0, 0.0, 10.139]], "fractional_positions": {"Tm": "0.9870 0.9947 0.9979; 0.7677 0.4836 0.7428", "Hf": "0.9841 0.9908 0.5017; 0.0174 0.7562 0.7502; 0.0186 0.7585 0.2498; 0.9836 0.4908 0.9995; 0.9843 0.4908 0.4973; 0.0163 0.2578 0.7505; 0.0174 0.2603 0.2499; 0.7663 0.9875 0.7471; 0.7683 0.9949 0.2541; 0.7404 0.7684 0.0181; 0.7352 0.7594 0.4980; 0.7666 0.4913 0.2502; 0.7342 0.2579 0.0015; 0.7337 0.2557 0.4977; 0.4835 0.9917 0.9973; 0.4825 0.9940 0.4969; 0.4986 0.7643 0.7412; 0.5148 0.7589 0.2488; 0.4859 0.4902 0.0033; 0.4863 0.4879 0.5033; 0.5164 0.2562 0.7511; 0.5161 0.2590 0.2497; 0.2606 0.9929 0.7499; 0.2662 0.9918 0.2483; 0.2337 0.7572 0.9997; 0.2318 0.7579 0.4981; 0.2680 0.4884 0.7508; 0.2681 0.4915 0.2520; 0.2329 0.2616 0.0036; 0.2334 0.2580 0.4998", "O": "0.8578 0.8469 0.8731; 0.8826 0.8511 0.6254; 0.8687 0.8558 0.3776; 0.8788 0.8518 0.1333; 0.9309 0.5941 0.8239; 0.8218 0.5913 0.5566; 0.9362 0.5878 0.3136; 0.8126 0.5884 0.0632; 0.8735 0.3441 0.8780; 0.8851 0.3506 0.6213; 0.8660 0.3555 0.3744; 0.8833 0.3590 0.1268; 0.9314 0.0854 0.8015; 0.8120 0.0834 0.5639; 0.9347 0.0914 0.3217; 0.8114 0.0940 0.0781; 0.6156 0.8614 0.8743; 0.6282 0.8918 0.6252; 0.6153 0.8930 0.3756; 0.6320 0.9015 0.1271; 0.5809 0.6481 0.5923; 0.6844 0.6626 0.3182; 0.5719 0.6592 0.0698; 0.6153 0.3916 0.8769; 0.6282 0.3830 0.6199; 0.6177 0.3963 0.3737; 0.6334 0.3938 0.1262; 0.6794 0.1500 0.8258; 0.5662 0.1554 0.5712; 0.6808 0.1606 0.3209; 0.5622 0.1614 0.0690; 0.3622 0.8566 0.8720; 0.3782 0.8578 0.6198; 0.3654 0.8549 0.3718; 0.3868 0.8557 0.1213; 0.4465 0.5911 0.8242; 0.3250 0.5952 0.5759; 0.4358 0.5920 0.3256; 0.3204 0.5914 0.0733; 0.3680 0.3555 0.8757; 0.3832 0.3542 0.6261; 0.3687 0.3561 0.3772; 0.3824 0.3553 0.1271; 0.4341 0.0843 0.8163; 0.3152 0.0904 0.5696; 0.4338 0.0902 0.3191; 0.3174 0.0883 0.0669; 0.1199 0.8872 0.8694; 0.1322 0.8945 0.6224; 0.1166 0.8952 0.3750; 0.1394 0.8887 0.1280; 0.1871 0.6555 0.8196; 0.0699 0.6577 0.5704; 0.1840 0.6586 0.3218; 0.0655 0.6614 0.0681; 0.1191 0.3957 0.8759; 0.1352 0.3951 0.6262; 0.1187 0.3946 0.3755; 0.1346 0.4023 0.1267; 0.1813 0.1586 0.8246; 0.0671 0.1606 0.5682; 0.1857 0.1608 0.3196; 0.0708 0.1713 0.0754"}}, "notes_on_the_results": {"doubts": ["In r²SCAN and HSE06 the tetragonal cell has distorted with the cell's own period, and only 53% of the Hf and Zr that could have eight bonds keep them. That can halve its permittivity. The other methods are in a less distorted form.", "The tetragonal phase's ions don't respond linearly to fields of ±1 MV/cm in r²SCAN+rVV10, so its linear values may hold only for much smaller ones.", "The methods disagree widely on the tetragonal phase's mean static permittivity: from 35.9 to 59.1."]}, "run_times": ["one phase's search with PET-MAD, and its r²SCAN+rVV10 relaxations in our DFT code, 6 runs (95 atoms): 637 to 2,874 s each on 8 vCPUs (AMD EPYC, Intel Xeon).", "r²SCAN+rVV10 relaxations and responses to fields and strains, for 3 phases, in our DFT code (95 atoms): 3,933 s on 16 vCPUs (AMD EPYC).", "the phases relaxed again in r²SCAN, in our DFT code, with steps from PET-MAD (95 atoms): 369 s on 8 vCPUs (AMD EPYC).", "r²SCAN relaxations and responses to fields and strains, for 3 phases, in our DFT code (95 atoms): 3,367 s on 16 vCPUs (Intel Xeon).", "the phases relaxed again in PBEsol, in our DFT code, with steps from PET-MAD (95 atoms): 148 s on 8 vCPUs (Intel Xeon).", "PBEsol relaxations and responses to fields and strains, for 3 phases, in our DFT code (95 atoms): 5,194 s on 16 vCPUs (Intel Xeon).", "the phases relaxed again in LDA, in our DFT code, with steps from PET-MAD (95 atoms): 471 s on 8 vCPUs (Intel Xeon).", "LDA relaxations and responses to fields and strains, for 3 phases, in our DFT code (95 atoms): 1,334 s on 16 vCPUs (AMD EPYC).", "HSE06 relaxations and responses to fields and strains, for 3 phases, in our DFT code (95 atoms): 534 s on one H100."]}